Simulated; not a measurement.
{"series": "A molecule breaks one of a surface atom's bonds (the etchant: HF; the proton's relay: none; the surface: Si(100)-(2×1), with one H on each dimer atom; the site: 1; the bond: to *Si (a back bond); the atom's end groups: F; the atom's bonds to the solid: 3)", "what_changes": "the dopant", "about": "These values are gathered from the members' own records, and the series may have further members that aren't given here. A pair of members is compared in the methods that have both. The methods disagree on it if two put it in opposite orders, each by more than any stated margin, and it's otherwise too close to tell if one is within that margin. Signs are counted likewise. A percentage is null where the mean size is within the margin. Agreement between methods doesn't show that they're right.", "quantities": [{"quantity": "the barrier from the lowest earlier minimum on the surface to the saddle, in eV", "methods_and_checks": ["Plane-wave PAW DFT on slabs in VASP 6.6.1, with no zero-point terms. A learned potential proposed the structures, r²SCAN+rVV10 converged them, and any other method is a single point on those. Where 17 saddles from the same search were set against experiments, mostly for small molecules on silicon and metals, r²SCAN+rVV10's energy from the gas was off by 0.38 eV on average (70% of their mean size), and too low in 16. Against seven measured activation energies of eliminations from silanes, halodisilanes and germanes in the gas, r²SCAN+rVV10 with zero-point terms was off by 0.18 eV on average (8%), and missed our mark on the changes between like reactions (0.28 eV off, or about 100% of their mean size). On those molecules ωB97M-V (7%) and CCSD(T) (5%) met our marks. The highest step of one atom's removal didn't predict the measured activation energies of eight whole etches of Si and SiO₂, and missed our mark. Three of those, all by halogens or their atoms, had a stage for which no path to a stable product was found, and the other five were off by 0.8 eV on average (about 80%). These checks, and any counts of repeated searches, are from calculations in our DFT code, another code. The quickest 26 of 28 steps that were searched afresh in both codes had the same sort of outcome, though in one a search found only a part of the path. Their r²SCAN+rVV10 barriers and other energies differed by a mean 0.018 eV (under 2%), and by at most 0.05 eV but for two reaction energies (0.13 and 0.28 eV), whose searches probably found different products. The other 2 weren't compared. RPBE has no dispersion term, so can put a state that dispersion binds, as it does a large adsorbed molecule, far too high. The methods' agreement is therefore also counted without it. One dopant atom in so small a slab is very heavy doping (about 2% of its Si atoms), with no depletion layer. Where its carrier leaves the band for the reacting site, the k-mesh is coarse: in our DFT code a finer one lowered two such barriers on B-doped Si by 0.09 eV (6%). "], "members": [{"member": "As", "note": "Its own record lists a doubt. DFT also followed a path whose top lies 0.21 eV lower. It was passed over for a side reaction or for its product, so there may be an easier way.", "r²SCAN+rVV10": 1.59, "HSE06-D3(BJ)": 1.77, "rev-vdW-DF2": 1.53, "RPBE": 1.67}, {"member": "P", "note": "Its own record lists a doubt.", "r²SCAN+rVV10": 1.57, "HSE06-D3(BJ)": 1.76, "rev-vdW-DF2": 1.5, "RPBE": 1.62}], "agreement": {"margin": 0.03, "all methods but RPBE": {"on_each_member's_sign": {"agree": 2, "disagree": 0}, "on_each_pair's_order": {"agree": 0, "disagree": 0, "too_close_to_tell": 1}}, "all methods": {"on_each_member's_sign": {"agree": 2, "disagree": 0}, "on_each_pair's_order": {"agree": 0, "disagree": 0, "too_close_to_tell": 1}}, "HSE06-D3(BJ) against r²SCAN+rVV10": {"on_each_member's_sign": {"agree": 2, "disagree": 0}, "on_each_pair's_order": {"agree": 0, "disagree": 0, "too_close_to_tell": 1}, "mean_difference": 0.185, "mean_absolute_difference_as_percent_of_the_mean_size": 11.7, "mean_absolute_difference_in_changes_between_members_as_percent_of_their_mean_size": null}, "rev-vdW-DF2 against r²SCAN+rVV10": {"on_each_member's_sign": {"agree": 2, "disagree": 0}, "on_each_pair's_order": {"agree": 0, "disagree": 0, "too_close_to_tell": 1}, "mean_difference": -0.065, "mean_absolute_difference_as_percent_of_the_mean_size": 4.1, "mean_absolute_difference_in_changes_between_members_as_percent_of_their_mean_size": null}, "RPBE against r²SCAN+rVV10": {"on_each_member's_sign": {"agree": 2, "disagree": 0}, "on_each_pair's_order": {"agree": 0, "disagree": 0, "too_close_to_tell": 1}, "mean_difference": 0.065, "mean_absolute_difference_as_percent_of_the_mean_size": 4.1, "mean_absolute_difference_in_changes_between_members_as_percent_of_their_mean_size": null}}}, {"quantity": "the largest rise on the whole way from the reactants to the products, any desorption included, in eV", "methods_and_checks": ["Plane-wave PAW DFT on slabs in VASP 6.6.1, with no zero-point terms. A learned potential proposed the structures, r²SCAN+rVV10 converged them, and any other method is a single point on those. Where 17 saddles from the same search were set against experiments, mostly for small molecules on silicon and metals, r²SCAN+rVV10's energy from the gas was off by 0.38 eV on average (70% of their mean size), and too low in 16. Against seven measured activation energies of eliminations from silanes, halodisilanes and germanes in the gas, r²SCAN+rVV10 with zero-point terms was off by 0.18 eV on average (8%), and missed our mark on the changes between like reactions (0.28 eV off, or about 100% of their mean size). On those molecules ωB97M-V (7%) and CCSD(T) (5%) met our marks. The highest step of one atom's removal didn't predict the measured activation energies of eight whole etches of Si and SiO₂, and missed our mark. Three of those, all by halogens or their atoms, had a stage for which no path to a stable product was found, and the other five were off by 0.8 eV on average (about 80%). These checks, and any counts of repeated searches, are from calculations in our DFT code, another code. The quickest 26 of 28 steps that were searched afresh in both codes had the same sort of outcome, though in one a search found only a part of the path. Their r²SCAN+rVV10 barriers and other energies differed by a mean 0.018 eV (under 2%), and by at most 0.05 eV but for two reaction energies (0.13 and 0.28 eV), whose searches probably found different products. The other 2 weren't compared. RPBE has no dispersion term, so can put a state that dispersion binds, as it does a large adsorbed molecule, far too high. The methods' agreement is therefore also counted without it. One dopant atom in so small a slab is very heavy doping (about 2% of its Si atoms), with no depletion layer. Where its carrier leaves the band for the reacting site, the k-mesh is coarse: in our DFT code a finer one lowered two such barriers on B-doped Si by 0.09 eV (6%). "], "members": [{"member": "As", "note": "Its own record lists a doubt.", "r²SCAN+rVV10": 1.59, "HSE06-D3(BJ)": 1.77, "rev-vdW-DF2": 1.53, "RPBE": 1.67}, {"member": "P", "note": "Its own record lists a doubt.", "r²SCAN+rVV10": 1.57, "HSE06-D3(BJ)": 1.76, "rev-vdW-DF2": 1.5, "RPBE": 1.62}], "agreement": {"margin": 0.03, "all methods but RPBE": {"on_each_member's_sign": {"agree": 2, "disagree": 0}, "on_each_pair's_order": {"agree": 0, "disagree": 0, "too_close_to_tell": 1}}, "all methods": {"on_each_member's_sign": {"agree": 2, "disagree": 0}, "on_each_pair's_order": {"agree": 0, "disagree": 0, "too_close_to_tell": 1}}, "HSE06-D3(BJ) against r²SCAN+rVV10": {"on_each_member's_sign": {"agree": 2, "disagree": 0}, "on_each_pair's_order": {"agree": 0, "disagree": 0, "too_close_to_tell": 1}, "mean_difference": 0.185, "mean_absolute_difference_as_percent_of_the_mean_size": 11.7, "mean_absolute_difference_in_changes_between_members_as_percent_of_their_mean_size": null}, "rev-vdW-DF2 against r²SCAN+rVV10": {"on_each_member's_sign": {"agree": 2, "disagree": 0}, "on_each_pair's_order": {"agree": 0, "disagree": 0, "too_close_to_tell": 1}, "mean_difference": -0.065, "mean_absolute_difference_as_percent_of_the_mean_size": 4.1, "mean_absolute_difference_in_changes_between_members_as_percent_of_their_mean_size": null}, "RPBE against r²SCAN+rVV10": {"on_each_member's_sign": {"agree": 2, "disagree": 0}, "on_each_pair's_order": {"agree": 0, "disagree": 0, "too_close_to_tell": 1}, "mean_difference": 0.065, "mean_absolute_difference_as_percent_of_the_mean_size": 4.1, "mean_absolute_difference_in_changes_between_members_as_percent_of_their_mean_size": null}}}, {"quantity": "the saddle's energy from the gas, in eV", "methods_and_checks": ["Plane-wave PAW DFT on slabs in VASP 6.6.1, with no zero-point terms. A learned potential proposed the structures, r²SCAN+rVV10 converged them, and any other method is a single point on those. Where 17 saddles from the same search were set against experiments, mostly for small molecules on silicon and metals, r²SCAN+rVV10's energy from the gas was off by 0.38 eV on average (70% of their mean size), and too low in 16. Against seven measured activation energies of eliminations from silanes, halodisilanes and germanes in the gas, r²SCAN+rVV10 with zero-point terms was off by 0.18 eV on average (8%), and missed our mark on the changes between like reactions (0.28 eV off, or about 100% of their mean size). On those molecules ωB97M-V (7%) and CCSD(T) (5%) met our marks. The highest step of one atom's removal didn't predict the measured activation energies of eight whole etches of Si and SiO₂, and missed our mark. Three of those, all by halogens or their atoms, had a stage for which no path to a stable product was found, and the other five were off by 0.8 eV on average (about 80%). These checks, and any counts of repeated searches, are from calculations in our DFT code, another code. The quickest 26 of 28 steps that were searched afresh in both codes had the same sort of outcome, though in one a search found only a part of the path. Their r²SCAN+rVV10 barriers and other energies differed by a mean 0.018 eV (under 2%), and by at most 0.05 eV but for two reaction energies (0.13 and 0.28 eV), whose searches probably found different products. The other 2 weren't compared. RPBE has no dispersion term, so can put a state that dispersion binds, as it does a large adsorbed molecule, far too high. The methods' agreement is therefore also counted without it. One dopant atom in so small a slab is very heavy doping (about 2% of its Si atoms), with no depletion layer. Where its carrier leaves the band for the reacting site, the k-mesh is coarse: in our DFT code a finer one lowered two such barriers on B-doped Si by 0.09 eV (6%). "], "members": [{"member": "As", "note": "Its own record lists a doubt.", "r²SCAN+rVV10": 1.2, "HSE06-D3(BJ)": 1.44, "rev-vdW-DF2": 1.18, "RPBE": 1.6}, {"member": "P", "note": "Its own record lists a doubt.", "r²SCAN+rVV10": 1.16, "HSE06-D3(BJ)": 1.42, "rev-vdW-DF2": 1.14, "RPBE": 1.56}], "agreement": {"margin": 0.03, "all methods but RPBE": {"on_each_member's_sign": {"agree": 2, "disagree": 0}, "on_each_pair's_order": {"agree": 0, "disagree": 0, "too_close_to_tell": 1}}, "all methods": {"on_each_member's_sign": {"agree": 2, "disagree": 0}, "on_each_pair's_order": {"agree": 0, "disagree": 0, "too_close_to_tell": 1}}, "HSE06-D3(BJ) against r²SCAN+rVV10": {"on_each_member's_sign": {"agree": 2, "disagree": 0}, "on_each_pair's_order": {"agree": 0, "disagree": 0, "too_close_to_tell": 1}, "mean_difference": 0.25, "mean_absolute_difference_as_percent_of_the_mean_size": 21.2, "mean_absolute_difference_in_changes_between_members_as_percent_of_their_mean_size": 50.0}, "rev-vdW-DF2 against r²SCAN+rVV10": {"on_each_member's_sign": {"agree": 2, "disagree": 0}, "on_each_pair's_order": {"agree": 1, "disagree": 0}, "mean_difference": -0.02, "mean_absolute_difference_as_percent_of_the_mean_size": 1.7, "mean_absolute_difference_in_changes_between_members_as_percent_of_their_mean_size": 0.0}, "RPBE against r²SCAN+rVV10": {"on_each_member's_sign": {"agree": 2, "disagree": 0}, "on_each_pair's_order": {"agree": 1, "disagree": 0}, "mean_difference": 0.4, "mean_absolute_difference_as_percent_of_the_mean_size": 33.9, "mean_absolute_difference_in_changes_between_members_as_percent_of_their_mean_size": 0.0}}}, {"quantity": "the adsorption energy, in eV", "methods_and_checks": ["Plane-wave PAW DFT on slabs in VASP 6.6.1, with no zero-point terms. A learned potential proposed the structures, r²SCAN+rVV10 converged them, and any other method is a single point on those. Where 17 saddles from the same search were set against experiments, mostly for small molecules on silicon and metals, r²SCAN+rVV10's energy from the gas was off by 0.38 eV on average (70% of their mean size), and too low in 16. Against seven measured activation energies of eliminations from silanes, halodisilanes and germanes in the gas, r²SCAN+rVV10 with zero-point terms was off by 0.18 eV on average (8%), and missed our mark on the changes between like reactions (0.28 eV off, or about 100% of their mean size). On those molecules ωB97M-V (7%) and CCSD(T) (5%) met our marks. The highest step of one atom's removal didn't predict the measured activation energies of eight whole etches of Si and SiO₂, and missed our mark. Three of those, all by halogens or their atoms, had a stage for which no path to a stable product was found, and the other five were off by 0.8 eV on average (about 80%). These checks, and any counts of repeated searches, are from calculations in our DFT code, another code. The quickest 26 of 28 steps that were searched afresh in both codes had the same sort of outcome, though in one a search found only a part of the path. Their r²SCAN+rVV10 barriers and other energies differed by a mean 0.018 eV (under 2%), and by at most 0.05 eV but for two reaction energies (0.13 and 0.28 eV), whose searches probably found different products. The other 2 weren't compared. RPBE has no dispersion term, so can put a state that dispersion binds, as it does a large adsorbed molecule, far too high. The methods' agreement is therefore also counted without it. One dopant atom in so small a slab is very heavy doping (about 2% of its Si atoms), with no depletion layer. Where its carrier leaves the band for the reacting site, the k-mesh is coarse: in our DFT code a finer one lowered two such barriers on B-doped Si by 0.09 eV (6%). "], "members": [{"member": "As", "note": "Its own record lists a doubt.", "r²SCAN+rVV10": -0.39, "HSE06-D3(BJ)": -0.33, "rev-vdW-DF2": -0.36, "RPBE": -0.07}, {"member": "P", "note": "Its own record lists a doubt.", "r²SCAN+rVV10": -0.41, "HSE06-D3(BJ)": -0.34, "rev-vdW-DF2": -0.36, "RPBE": -0.05}], "agreement": {"margin": 0.03, "all methods but RPBE": {"on_each_member's_sign": {"agree": 2, "disagree": 0}, "on_each_pair's_order": {"agree": 0, "disagree": 0, "too_close_to_tell": 1}}, "all methods": {"on_each_member's_sign": {"agree": 2, "disagree": 0}, "on_each_pair's_order": {"agree": 0, "disagree": 0, "too_close_to_tell": 1}}, "HSE06-D3(BJ) against r²SCAN+rVV10": {"on_each_member's_sign": {"agree": 2, "disagree": 0}, "on_each_pair's_order": {"agree": 0, "disagree": 0, "too_close_to_tell": 1}, "mean_difference": 0.065, "mean_absolute_difference_as_percent_of_the_mean_size": 16.2, "mean_absolute_difference_in_changes_between_members_as_percent_of_their_mean_size": null}, "rev-vdW-DF2 against r²SCAN+rVV10": {"on_each_member's_sign": {"agree": 2, "disagree": 0}, "on_each_pair's_order": {"agree": 0, "disagree": 0, "too_close_to_tell": 1}, "mean_difference": 0.04, "mean_absolute_difference_as_percent_of_the_mean_size": 10.0, "mean_absolute_difference_in_changes_between_members_as_percent_of_their_mean_size": null}, "RPBE against r²SCAN+rVV10": {"on_each_member's_sign": {"agree": 2, "disagree": 0}, "on_each_pair's_order": {"agree": 0, "disagree": 0, "too_close_to_tell": 1}, "mean_difference": 0.34, "mean_absolute_difference_as_percent_of_the_mean_size": 85.0, "mean_absolute_difference_in_changes_between_members_as_percent_of_their_mean_size": null}}}, {"quantity": "the reaction energy, in eV", "methods_and_checks": ["Plane-wave PAW DFT on slabs in VASP 6.6.1, with no zero-point terms. A learned potential proposed the structures, r²SCAN+rVV10 converged them, and any other method is a single point on those. Where 17 saddles from the same search were set against experiments, mostly for small molecules on silicon and metals, r²SCAN+rVV10's energy from the gas was off by 0.38 eV on average (70% of their mean size), and too low in 16. Against seven measured activation energies of eliminations from silanes, halodisilanes and germanes in the gas, r²SCAN+rVV10 with zero-point terms was off by 0.18 eV on average (8%), and missed our mark on the changes between like reactions (0.28 eV off, or about 100% of their mean size). On those molecules ωB97M-V (7%) and CCSD(T) (5%) met our marks. The highest step of one atom's removal didn't predict the measured activation energies of eight whole etches of Si and SiO₂, and missed our mark. Three of those, all by halogens or their atoms, had a stage for which no path to a stable product was found, and the other five were off by 0.8 eV on average (about 80%). These checks, and any counts of repeated searches, are from calculations in our DFT code, another code. The quickest 26 of 28 steps that were searched afresh in both codes had the same sort of outcome, though in one a search found only a part of the path. Their r²SCAN+rVV10 barriers and other energies differed by a mean 0.018 eV (under 2%), and by at most 0.05 eV but for two reaction energies (0.13 and 0.28 eV), whose searches probably found different products. The other 2 weren't compared. RPBE has no dispersion term, so can put a state that dispersion binds, as it does a large adsorbed molecule, far too high. The methods' agreement is therefore also counted without it. One dopant atom in so small a slab is very heavy doping (about 2% of its Si atoms), with no depletion layer. Where its carrier leaves the band for the reacting site, the k-mesh is coarse: in our DFT code a finer one lowered two such barriers on B-doped Si by 0.09 eV (6%). "], "members": [{"member": "As", "note": "Its own record lists a doubt. It's to the lowest product found, which is at another bond or site than the path. The path's own is -0.76 eV in r²SCAN+rVV10.", "r²SCAN+rVV10": -0.82, "HSE06-D3(BJ)": -0.6, "rev-vdW-DF2": -0.68, "RPBE": -0.3}, {"member": "P", "note": "Its own record lists a doubt. It's to the lowest product found, which is at another bond or site than the path. The path's own is -0.70 eV in r²SCAN+rVV10.", "r²SCAN+rVV10": -0.88, "HSE06-D3(BJ)": -0.65, "rev-vdW-DF2": -0.74, "RPBE": -0.36}], "agreement": {"margin": 0.03, "all methods but RPBE": {"on_each_member's_sign": {"agree": 2, "disagree": 0}, "on_each_pair's_order": {"agree": 1, "disagree": 0}}, "all methods": {"on_each_member's_sign": {"agree": 2, "disagree": 0}, "on_each_pair's_order": {"agree": 1, "disagree": 0}}, "HSE06-D3(BJ) against r²SCAN+rVV10": {"on_each_member's_sign": {"agree": 2, "disagree": 0}, "on_each_pair's_order": {"agree": 1, "disagree": 0}, "mean_difference": 0.225, "mean_absolute_difference_as_percent_of_the_mean_size": 26.5, "mean_absolute_difference_in_changes_between_members_as_percent_of_their_mean_size": 16.7}, "rev-vdW-DF2 against r²SCAN+rVV10": {"on_each_member's_sign": {"agree": 2, "disagree": 0}, "on_each_pair's_order": {"agree": 1, "disagree": 0}, "mean_difference": 0.14, "mean_absolute_difference_as_percent_of_the_mean_size": 16.5, "mean_absolute_difference_in_changes_between_members_as_percent_of_their_mean_size": 0.0}, "RPBE against r²SCAN+rVV10": {"on_each_member's_sign": {"agree": 2, "disagree": 0}, "on_each_pair's_order": {"agree": 1, "disagree": 0}, "mean_difference": 0.52, "mean_absolute_difference_as_percent_of_the_mean_size": 61.2, "mean_absolute_difference_in_changes_between_members_as_percent_of_their_mean_size": 0.0}}}]}